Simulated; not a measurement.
{"formula": "K2Ag2SnTe4", "space_group": "Fmm2", "property": "relaxed structure and formation energy", "method": {"name": "r²SCAN+rVV10", "program": "dft"}, "notes": ["A learned potential took the relaxation's first steps, and DFT finished it. No distortion of lower symmetry was looked for, except any that an order of spins or orbitals brings, so the crystal may be unstable against one.", "The values with spin–orbit coupling rest on a further run, with no atom moved. All the others leave it out.", "The hull is built from a list of measured and predicted phases of these elements, in the same method. Most of those were relaxed by a learned potential and then loosely by DFT, which in a few left the potential's cell as it was.", "In our tests the cohesive energies of 22 transition metals missed by 0.4 eV per atom on average, and a compound carries its elements' errors in proportion.", "A label such as Te1 counts that element's sites, in the structure's order.", "The formation energy is relative to bcc K, fcc Ag, grey Sn and trigonal Te.", "r²SCAN+rVV10 puts Cu's and Ag's filled d levels too high, so such a compound's gap is typically 0.6 to 1.1 eV too narrow, and can close."], "caution": "Some of these results are doubtful; see the notes after them.", "structure": {"cell": {"a": 12.072, "b": 12.431, "c": 7.58}, "sites": [["K", "8b", 0.25, 0.25, 0], ["Ag", "8c", 0, 0.1133, 0.0958], ["Sn", "4a", 0, 0, 0.5197], ["Te", "8c", 0, 0.1761, 0.7451], ["Te", "8d", 0.1772, 0, 0.2828]], "relaxed_in": "r²SCAN+rVV10", "before_relaxation": {"source": "a calculated one, made by putting other elements into a structure from the Materials Project or the Crystallography Open Database and relaxing it with the learned potential PET-OMat", "space_group": "Fmm2", "cell": {"a": 12.505, "b": 12.571, "c": 7.756}, "sites": [["K", "8b", 0.25, 0.25, 0], ["Ag", "8c", 0, 0.1141, 0.0945], ["Sn", "4a", 0, 0, 0.5222], ["Te", "8c", 0, 0.1765, 0.7465], ["Te", "8d", 0.1702, 0, 0.282]]}}, "values": {"formation_energy_eV_per_atom": -0.593, "energy_above_hull_meV_per_atom": 1, "cohesive_energy_eV_per_atom": 3.0, "band_gap_eV": 0.54, "gap_is_direct": true, "least_direct_gap_eV": 0.54, "density_g_per_cm3": 5.39, "volume_Å3_per_atom": 31.6, "magnetic_order": "none", "formation_energy_with_spin_orbit_eV_per_atom": -0.589, "band_gap_with_spin_orbit_eV": 0.56, "least_direct_gap_with_spin_orbit_eV": 0.56, "dimensions_of_bonding": 3, "is_polar": true, "nearest_neighbours_Å": {"Ag–Te": 2.77, "Sn–Te": 2.78, "K–Ag": 3.54}, "neighbours": {"K": "2 Ag at 3.54 Å, 8 Te at 3.63 to 3.88 Å and 2 K at 3.79 Å", "Ag": "4 Te (1 at 2.77, 1 at 2.85 and 2 at 2.93 Å), 1 Ag at 2.82 Å, 1 Sn at 3.51 Å and 2 K at 3.54 Å", "Sn": "4 Te (2 at 2.78 and 2 at 2.79 Å) [SnTe₄ tetrahedron, angles 100 to 113°]", "Te1": "2 Ag at 2.77 and 2.85 Å, 1 Sn at 2.78 Å and 4 K (2 at 3.66 and 2 at 3.70 Å)", "Te2": "1 Sn at 2.79 Å, 2 Ag at 2.93 Å and 4 K (2 at 3.63 and 2 at 3.88 Å)"}, "lowest_mixture_of_other_formulas": [{"formula": "K2SnTe3", "space_group": "Cmce", "share_of_atoms": 0.5, "formation_energy_eV_per_atom": -0.839, "structure_is_from": "the Materials Project"}, {"formula": "K4Ag18Te11", "space_group": "Fm-3m", "share_of_atoms": 0.367, "formation_energy_eV_per_atom": -0.348, "structure_is_from": "the Materials Project"}, {"formula": "AgSnTe2", "space_group": "R-3m", "share_of_atoms": 0.089, "formation_energy_eV_per_atom": -0.208, "structure_is_by_analogy": true}, {"formula": "K2SnTe5", "space_group": "I4/mcm", "share_of_atoms": 0.044, "formation_energy_eV_per_atom": -0.649, "structure_is_from": "the Materials Project"}], "energy_above_that_mixture_meV_per_atom": 1}, "measured": ["Measured on K2Ag2SnTe4 (tetragonal): density 5.417 g/cm³ (single crystal, calculated from X-ray cell)."], "notes_on_the_results": {"notes": ["With a gap as narrow as this crystal's, r²SCAN+rVV10 can put the wrong valley lowest, as it does in Ge.", "Through its 4 Te, Ag shares edges with 1 Ag and 1 Sn, and corners with 2 Ag (Ag–Te–Ag 130°) and 2 Sn. Through its 4 Te, Sn shares edges with 2 Ag, and corners with 4 Ag. That count leaves out K.", "Another structure of this formula, one built by analogy with a form of K₂Ag₂SnSe₄, in space group P2/c, lies 17 meV per atom above the crystal.", "No moments survive from a start with parallel spins.", "The band gap is direct, at the zone-boundary point k = (1, 1, 0). Here k is in the reciprocal axes of the conventional cell."], "on_the_method": {"known_error": "On compounds with a large volume per atom in our tests, it missed measured formation enthalpies by 0.06 eV per atom and volumes by 1.7% on average. Its competing phases and elements may have used any of our builds. Put on one zero, their energies agreed within 0.13 meV per atom in nine of ten, but about one magnetic run in fifty ended in another state."}}, "run_times": {"relaxation_and_ground_state": ["r²SCAN+rVV10 single point, 4 runs (9 atoms): from 12 s (45 k-points) to 54 s (6×6×6 k-mesh) on 4 vCPUs, summing to 94 s.", "r²SCAN+rVV10 relaxation (9 atoms, 4×4×4 k-mesh, 6 steps): 22 s on 4 vCPUs (AMD EPYC 9R45).", "r²SCAN+rVV10 single point with band energies, 2 runs (9 atoms, 72 k-points): 15 s (bands at 4 k-points) and 46 s (bands at 96 k-points) on 4 vCPUs (Intel Xeon).", "r²SCAN+rVV10+SOC single point with band energies (9 atoms, 45 k-points, bands at 9 k-points): 43 s on 4 vCPUs (Intel Xeon 6975P-C).", "Together these used 15 vCPU-minutes."]}}